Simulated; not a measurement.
{"formula": "BaZrS3", "space_group": "Pnma", "property": "relaxed structure and ground state", "method": {"name": "rVV10", "program": "VASP 6.6.1", "in_general": "The crystal is relaxed with density functional theory in VASP, a plane-wave PAW code, using rVV10, a nonlocal van der Waals functional, with spin. DFT starts from a learned potential's guess (PET-MAD or PET-OMat) where that lies near the starting structure, and from the starting structure too where the guess goes far. A few collinear magnetic orders are tried wherever a moment survives, and the relaxation keeps the starting symmetry unless such an order lowers it. All this is at 0 K, for perfectly ordered crystals, without zero-point energy, spin–orbit coupling or a Hubbard U. VASP gives the energies, forces and stresses, and our own optimiser moves the atoms and the cell, with the stress corrected for the finite cutoff."}, "values": {"volume_Å3_per_atom": 25.48, "density_g_per_cm3": 4.23, "formation_energy_eV_per_atom": -1.958, "band_gap_eV": 1.09, "least_direct_gap_eV": 1.09, "magnetic_order": "none"}, "structure": {"cell": {"a": 7.169, "b": 10.069, "c": 7.058}, "sites": [["Ba", "4c", 0.0507, 0.25, 0.4892], ["Zr", "4a", 0, 0, 0], ["S", "4c", 0.494, 0.25, 0.5676], ["S", "8d", 0.2086, 0.5351, 0.7083]], "relaxed_in": "rVV10", "starting_structure": "a calculated one from the Materials Project", "before_relaxation": {"space_group": "Pnma", "cell": {"a": 7.134, "b": 10.042, "c": 7.064}, "sites": [["Ba", "4c", 0.043, 0.25, 0.4912], ["Zr", "4a", 0, 0, 0], ["S", "4c", 0.4942, 0.25, 0.5609], ["S", "8d", 0.2133, 0.5318, 0.7134]]}}, "notes_on_the_results": {"notes": ["Relaxed BaZrS₃: space group Pnma, 20 atoms in the primitive cell, 25.48 Å³ per atom, 4.23 g/cm³", "Neighbours: Ba has 10 S (8 at 3.15 to 3.45 and 2 at 3.95 to 4.03 Å) [2 more S at 4.34 Å]. Zr has 6 S (2 at 2.56, 2 at 2.57 and 2 at 2.58 Å) [ZrS₆ octahedron]. S1 has 2 Zr at 2.56 Å (158° apart) and 4 Ba (2 at 3.15 to 3.23 and 2 at 3.95 to 4.03 Å). S2 has 2 Zr at 2.57 and 2.58 Å (155° apart) and 3 Ba (1 at 3.17, 1 at 3.40 and 1 at 3.45 Å).", "Formation energy: −1.958 eV per atom, from bcc Ba (space group Im-3m), hcp Zr (space group P6_3/mmc) and orthorhombic S₈ (space group Fddd).", "Magnetism: no moments survive from a start with parallel spins.", "Band gap (rVV10): 1.09 eV, direct, at Γ."]}, "run_times": {"this_calculation": ["VASP, rVV10 single point, 2 runs (20 atoms): 90 s (12 k-points, spin-polarised, light settings) and 2.0 min (36 k-points) on 32 vCPUs (AMD EPYC).", "The learned potential PET-OMat, finite-difference Hessian to precondition DFT's relaxation (20 atoms): 9 s on 4 vCPUs (Intel Xeon).", "VASP, rVV10 relaxation (20 atoms, 12 k-points, 4 steps): 2.8 min on 32 vCPUs (Intel Xeon).", "VASP, rVV10 single point with band energies (20 atoms, 24 k-points, bands at 60 k-points): 3.3 min on 32 vCPUs (Intel Xeon).", "Together these used 5.1 vCPU-hours."]}}